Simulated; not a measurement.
{"material": "amorphous La₀.₇B₀.₃O₁.₂₉N₀.₁₄ on GaN", "family": "amorphous insulators on GaN and silicon carbide", "design": {"channel": "GaN", "host": "La", "guest": "B", "share": 0.3, "nitrogen": 0.1}, "what": "one cell of amorphous La₀.₇B₀.₃O₁.₂₉N₀.₁₄", "formula": "La28B12N6O51", "method": "Quenched from the melt with the learned potential PET-MAD, which also gave the vibrations, and relaxed with its cell in r²SCAN (our DFT code). The gap with vibrations is from one snapshot, so its difference from the gap at rest is noisy. A gap is at Γ. It passes over one filled level for every 20 anions, and up to as many empty ones that are spread over fewer than ten atoms. The optical permittivity is from r²SCAN in VASP.", "check_against_measurements": {"summary": "Barriers for holes were compared with 18 photoemission values from three groups, mostly of simple oxides on GaN. A change of insulator within one group's values was 0.63 eV off, against 1.03 eV for predicting no change, but among the metal oxides alone it was hardly better than predicting no change. Barriers for electrons failed the same check (1.6 eV off, no better than no change), and oxynitrides, the interface's own dipole and the other properties are unchecked.", "properties": {"barrier for holes": {"bar": "missed, with an error in a change of 0.63 eV, where 0.5 was allowed and predicting no change gives 1.03", "least_change_taken_as_resolved": "0.65 eV"}}, "failed": {"barrier for electrons": "an error in a change of 1.63 eV, against a bar of 0.50 and 1.60 for predicting no change"}}, "known_limit": "Against 12 measured cases on GaN and SiC, ten of this method's conduction edges were within about 0.8 eV, as often high as low. MgO's was about 3 eV too low, and that of an oxide of Al and Ti 1.5 eV too high. So a change in the barrier for electrons between insulators was no better than predicting none.", "caveats": ["By our own rule, a cell is partly crystallised if its cations' strongest Bragg peak is over half a perfect crystal's. Glassy ones have 0.15 to 0.4 of it, and some lie between.", "The hybrid's gaps of these glasses can miss those of real films by about 2 eV either way. Silica's is 9.9 eV against a measured 8.9 (Afanas'ev and Stesmans, 2000), and MgO's barriers on GaN are 2.3 eV for holes and 0.1 for electrons, against a measured 1.2 and 2.8 (Supardan and colleagues, 2019)."], "quench_ps": 13.8, "partly_crystallised": false, "density_g_cm3": 5.361, "optical_permittivity_zz": 3.945, "gap_ev": {"r2scan": 3.256, "hse06": 4.096, "dielectric_dependent_pbe0": 4.863, "dielectric_dependent_pbe0_with_vibrations": 4.357}, "cations": {"B": {"anions_around": 2.917, "median_bond_angstrom": 1.386}, "La": {"anions_around": 6.786, "median_bond_angstrom": 2.51}}, "largest_force_left_ev_angstrom": 0.045, "structure_from_learned_potential": {"lattice_angstrom": [[11.528, 0.0, 0.0], [0.0, 11.528, 0.0], [0.0, 0.0, 11.528]], "sites_fractional": [["O", 0.3846, 0.1315, 0.193], ["O", 0.1487, 0.5506, 0.8599], ["O", 0.1128, 0.7174, 0.1095], ["O", 0.5664, 0.0553, 0.6943], ["B", 0.5777, 0.8944, 0.001], ["La", 0.3233, 0.0683, 0.0055], ["O", 0.0751, 0.9262, 0.4198], ["B", 0.667, 0.2014, 0.3236], ["La", 0.3084, 0.4571, 0.9306], ["O", 0.3524, 0.62, 0.6731], ["O", 0.0652, 0.2789, 0.7822], ["B", 0.2698, 0.4557, 0.1789], ["O", 0.7126, 0.5928, 0.5985], ["O", 0.6612, 0.9206, 0.0893], ["O", 0.9039, 0.0193, 0.9131], ["B", 0.6083, 0.9476, 0.6702], ["La", 0.0324, 0.0573, 0.7532], ["O", 0.9359, 0.4018, 0.6722], ["La", 0.7668, 0.7699, 0.1903], ["La", 0.657, 0.7659, 0.506], ["O", 0.7994, 0.5712, 0.0829], ["O", 0.663, 0.5889, 0.9249], ["La", 0.5957, 0.456, 0.4779], ["N", 0.358, 0.9601, 0.4086], ["La", 0.5136, 0.9638, 0.2451], ["La", 0.7933, 0.4333, 0.2413], ["La", 0.9937, 0.6109, 0.9804], ["O", 0.3824, 0.4442, 0.568], ["B", 0.3943, 0.5073, 0.6707], ["O", 0.9443, 0.4222, 0.8768], ["O", 0.6709, 0.8954, 0.3517], ["La", 0.3256, 0.7477, 0.1218], ["La", 0.0283, 0.2825, 0.0222], ["B", 0.9846, 0.3699, 0.7774], ["La", 0.8608, 0.9739, 0.4212], ["La", 0.0813, 0.3929, 0.3234], ["La", 0.2807, 0.6088, 0.4652], ["N", 0.4577, 0.8997, 0.0249], ["La", 0.513, 0.2861, 0.1189], ["O", 0.1707, 0.4181, 0.1172], ["O", 0.6333, 0.3474, 0.6294], ["La", 0.3565, 0.9928, 0.6284], ["La", 0.9219, 0.581, 0.5187], ["B", 0.7348, 0.2445, 0.9258], ["La", 0.7613, 0.4969, 0.7727], ["O", 0.2358, 0.0264, 0.8163], ["O", 0.6358, 0.1884, 0.9654], ["O", 0.3742, 0.6375, 0.9621], ["O", 0.525, 0.7325, 0.2237], ["O", 0.1254, 0.123, 0.0736], ["O", 0.9267, 0.0938, 0.5933], ["N", 0.0975, 0.8656, 0.8509], ["O", 0.6274, 0.8576, 0.8969], ["O", 0.9444, 0.3021, 0.2042], ["O", 0.8266, 0.2521, 0.0011], ["La", 0.8235, 0.8401, 0.8373], ["B", 0.6963, 0.5361, 0.0268], ["O", 0.7373, 0.286, 0.8146], ["O", 0.3761, 0.4441, 0.1308], ["La", 0.4762, 0.7312, 0.8326], ["O", 0.8113, 0.4146, 0.4504], ["N", 0.2689, 0.7634, 0.3288], ["O", 0.3016, 0.8356, 0.7865], ["O", 0.4922, 0.6404, 0.4123], ["La", 0.521, 0.2444, 0.7713], ["La", 0.0502, 0.7523, 0.3051], ["O", 0.1503, 0.9268, 0.6121], ["O", 0.6633, 0.6041, 0.3116], ["O", 0.2359, 0.9322, 0.1432], ["O", 0.6408, 0.1352, 0.2258], ["O", 0.8537, 0.7614, 0.4343], ["O", 0.8854, 0.7812, 0.0128], ["O", 0.1236, 0.4762, 0.5079], ["O", 0.5252, 0.8589, 0.6514], ["O", 0.9578, 0.5614, 0.3106], ["O", 0.7395, 0.1606, 0.4063], ["B", 0.1095, 0.8614, 0.5189], ["La", 0.2068, 0.3091, 0.5961], ["O", 0.9133, 0.6623, 0.7793], ["O", 0.722, 0.9165, 0.6485], ["N", 0.103, 0.7352, 0.5201], ["La", 0.0464, 0.9171, 0.053], ["O", 0.3515, 0.1898, 0.6557], ["La", 0.8081, 0.2529, 0.5831], ["B", 0.2109, 0.9066, 0.8234], ["La", 0.1392, 0.7017, 0.7295], ["B", 0.554, 0.6567, 0.3089], ["N", 0.9047, 0.932, 0.2186], ["O", 0.6416, 0.4424, 0.0752], ["O", 0.4425, 0.4578, 0.7668], ["O", 0.3966, 0.2591, 0.9459], ["B", 0.3128, 0.859, 0.3737], ["O", 0.6207, 0.313, 0.3205], ["O", 0.1718, 0.2329, 0.4196], ["La", 0.7971, 0.0732, 0.0978], ["La", 0.2064, 0.0744, 0.2927], ["O", 0.254, 0.5023, 0.2867]]}, "structure_after_r2scan": {"lattice_angstrom": [[11.594, 0.315, 0.077], [0.315, 11.61, -0.236], [0.077, -0.236, 11.334]], "sites_fractional": [["O", 0.383, 0.127, 0.1966], ["O", 0.1459, 0.5197, 0.8448], ["O", 0.1252, 0.7182, 0.0998], ["O", 0.568, 0.0461, 0.7183], ["B", 0.5942, 0.8817, 0.9941], ["La", 0.3327, 0.0606, 0.0044], ["O", 0.0725, 0.9129, 0.4198], ["B", 0.685, 0.2074, 0.3182], ["La", 0.3085, 0.458, 0.9368], ["O", 0.3777, 0.6086, 0.6669], ["O", 0.069, 0.2691, 0.778], ["B", 0.228, 0.4813, 0.1772], ["O", 0.7102, 0.5903, 0.6074], ["O", 0.6681, 0.9254, 0.0831], ["O", 0.9298, 0.0656, 0.9496], ["B", 0.6139, 0.9402, 0.6828], ["La", 0.0222, 0.0647, 0.7433], ["O", 0.933, 0.3937, 0.678], ["La", 0.7758, 0.7611, 0.1754], ["La", 0.6702, 0.7624, 0.5036], ["O", 0.754, 0.5577, 0.0227], ["O", 0.5827, 0.5565, 0.9096], ["La", 0.5995, 0.4697, 0.4886], ["N", 0.369, 0.954, 0.4091], ["La", 0.5199, 0.9617, 0.2478], ["La", 0.7914, 0.4444, 0.2084], ["La", 0.0001, 0.5901, 0.0006], ["O", 0.3978, 0.4408, 0.5404], ["B", 0.3931, 0.4906, 0.6548], ["O", 0.9422, 0.4079, 0.8867], ["O", 0.6791, 0.8951, 0.3538], ["La", 0.3366, 0.7436, 0.1159], ["La", 0.0163, 0.2533, 0.0218], ["B", 0.9854, 0.3605, 0.7813], ["La", 0.867, 0.9633, 0.4227], ["La", 0.0681, 0.3853, 0.3397], ["La", 0.2847, 0.6119, 0.4589], ["N", 0.4725, 0.885, 0.011], ["La", 0.4907, 0.2898, 0.138], ["O", 0.1498, 0.4344, 0.0996], ["O", 0.6573, 0.3448, 0.6314], ["La", 0.3596, 0.9905, 0.6291], ["La", 0.9465, 0.5941, 0.561], ["B", 0.7111, 0.2614, 0.9673], ["La", 0.7593, 0.4937, 0.7919], ["O", 0.2122, 0.033, 0.8323], ["O", 0.6279, 0.1842, 0.9905], ["O", 0.3323, 0.654, 0.9264], ["O", 0.5339, 0.7317, 0.2195], ["O", 0.1414, 0.1266, 0.1071], ["O", 0.9104, 0.1037, 0.5853], ["N", 0.0855, 0.8679, 0.8325], ["O", 0.6533, 0.8271, 0.8969], ["O", 0.9528, 0.309, 0.2038], ["O", 0.7942, 0.2773, 0.0516], ["La", 0.8497, 0.8295, 0.8257], ["B", 0.6399, 0.5251, 0.0111], ["O", 0.7082, 0.3148, 0.8626], ["O", 0.3441, 0.4706, 0.1523], ["La", 0.4811, 0.7341, 0.8298], ["O", 0.8854, 0.4362, 0.4278], ["N", 0.2731, 0.7654, 0.326], ["O", 0.2988, 0.8499, 0.781], ["O", 0.4958, 0.6435, 0.408], ["La", 0.5306, 0.2409, 0.7759], ["La", 0.0564, 0.736, 0.2993], ["O", 0.1571, 0.9529, 0.6024], ["O", 0.6732, 0.6072, 0.3134], ["O", 0.2495, 0.9262, 0.1298], ["O", 0.6179, 0.1459, 0.243], ["O", 0.8692, 0.7511, 0.4495], ["O", 0.8972, 0.7715, 0.0023], ["O", 0.1339, 0.4858, 0.526], ["O", 0.5341, 0.8548, 0.656], ["O", 0.9227, 0.6004, 0.2011], ["O", 0.785, 0.1553, 0.3575], ["B", 0.1184, 0.8664, 0.5245], ["La", 0.2202, 0.3164, 0.6141], ["O", 0.9129, 0.6493, 0.7651], ["O", 0.7284, 0.9092, 0.6562], ["N", 0.1222, 0.743, 0.5426], ["La", 0.0564, 0.9146, 0.0508], ["O", 0.3596, 0.1821, 0.6585], ["La", 0.8297, 0.2748, 0.5363], ["B", 0.197, 0.9141, 0.816], ["La", 0.1737, 0.6864, 0.7541], ["B", 0.5614, 0.6585, 0.3064], ["N", 0.9113, 0.9186, 0.2144], ["O", 0.5979, 0.4536, 0.0929], ["O", 0.3954, 0.4169, 0.7451], ["O", 0.3974, 0.2599, 0.9588], ["B", 0.3219, 0.8559, 0.3734], ["O", 0.6571, 0.3236, 0.341], ["O", 0.1669, 0.2354, 0.431], ["La", 0.7931, 0.0751, 0.1177], ["La", 0.2077, 0.0726, 0.2958], ["O", 0.1882, 0.5359, 0.2821]]}, "run_times": ["r²SCAN and HSE06 on the channel's crystal in our DFT code (4 atoms): 11 s on 16 vCPUs (Intel Xeon).", "melt, quench and vibrations of the glass with PET-MAD, 6 runs (97 atoms): 753 to 2,177 s each on 4 vCPUs (AMD EPYC, Intel Xeon).", "r²SCAN relaxation of the glass in our DFT code, 6 runs (97 atoms): 154 to 591 s each on 16 vCPUs (AMD EPYC, Intel Xeon).", "levels of the glass in our DFT code, once with HSE06 and twice with dielectric-dependent PBE0, 6 runs (97 atoms): 219 to 763 s each on 16 vCPUs (AMD EPYC, Intel Xeon).", "melt and quench of the insulator on the channel with PET-MAD, 10 runs (281 atoms): 943 to 2,924 s each on 16 vCPUs (AMD EPYC).", "r²SCAN relaxation of the stack in our DFT code, 10 runs (371 atoms): 449 to 1,200 s each on 16 vCPUs (AMD EPYC, Intel Xeon)."]}